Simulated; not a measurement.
{"formula": "CoFe2Se4", "space_group": "C2/m", "property": "magnetic moments under pressure", "method": {"name": "r²SCAN, from cells of slightly less and more volume with the shape and atoms relaxed, at 0 K", "program": "dft", "known_error": "In our tests of r²SCAN on three strongly magnetic metals, the net moment's fall with pressure was within 12% of the measured one in two of them, but three times too small in YFe₂, and in 29 crystals whose d ln m/d ln V was 1 or more, another meta-GGA found no magnetic order in half, and typically differed by a factor of two in the rest."}, "notes": ["The remaining notes are on the crystal's structure and ground state.", "Without a U, r²SCAN can turn an insulating sulfide or selenide with moments into a metal, as r²SCAN did GaV₄S₈ in our tests, though most such metals had no gap in HSE06 either.", "r²SCAN can give a metal moments that are too large, or that the real one lacks, and can choose the wrong order."], "caution": "Some of these results are doubtful; see the notes after them.", "values": {"log_moment_slope_with_log_volume": 0.22, "hydrostatic_bulk_modulus_GPa": null}, "structure": {"cell": {"a": 14.817, "b": 3.375, "c": 7.089, "beta": 129.01}, "sites": [["Co", "2a", 0, 0, 0], ["Fe", "4i", 0.2281, 0, 0.3084], ["Se", "4i", 0.1222, 0, 0.4727], ["Se", "4i", 0.3797, 0, 0.0141]], "relaxed_in": "r²SCAN", "starting_structure": "a calculated one from the Materials Project"}, "ground_state": {"method": "r²SCAN", "program": "dft", "energy_above_hull_meV_per_atom": 99, "magnetic_order": "antiferromagnetic"}, "notes_on_the_results": {"notes": ["With 2% less and more volume (steps of 0.02 in ln V), and the shape and atoms relaxed, in the same magnetic order, the pressure changes by +0.45 and −0.34 GPa, which is a bulk modulus of 19.7 GPa. Each 1% of volume changes a by 0.65%, b by 0.05% and c by 0.76%, and the angles too. Since layers, chains and molecules are too easily squeezed without dispersion forces, that modulus can't be trusted, and nor can a slope per GPa, so neither counts as a result.", "The integral of the spin density's size, which is 1.21 μB per atom, changes by −0.48% when squeezed and by +0.41% when stretched, so d ln m/d ln V is 0.22.", "The remaining notes are on the crystal's structure and ground state.", "The crystal's relaxation moved far from the starting structure.", "Another structure of this formula, one from the Materials Project in space group Cm, lies 8 meV per atom below the crystal.", "In its magnetic order, a distortion strains the crystal by up to 0.3% and shifts atoms by up to 0.03 Å, which is averaged out in the structure that is given."]}, "run_times": {"this_property": ["r²SCAN relaxation in a fixed cell, 11 runs (14 atoms, 360 k-points, spin-polarised): from 58 s (2 steps) to 1.8 min (6 steps) on 16 vCPUs (AMD EPYC), summing to 16 min."]}}